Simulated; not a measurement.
{"formula": "K2BeH4", "space_group": "Pnma", "property": "spin–orbit splittings at the band edges", "method": {"name": "r²SCAN with spin–orbit coupling", "program": "dft", "known_error": "In our tests on 11 semiconductors with no atom heavier than tellurium, r²SCAN's split-off energies were typically 5% under the measured ones (in Carrier and Wei, arXiv:cond-mat/0403409), while its gaps are usually too narrow, and its spin splittings have had only one test against measurement (Sakano et al., arXiv:1205.3005)."}, "notes": ["The bands, and so the gap, were made self-consistent with spin–orbit coupling, with no atom moved.", "The crystal has an inversion, which with time reversal keeps every level twofold, so no band's spins are split.", "Coordinates of k are in the reciprocal axes of the conventional cell.", "The remaining notes are on the crystal's structure and ground state.", "The gap in r²SCAN is typically 20 to 30% too narrow, by our tests."], "caution": "The crystal's structure or ground state is in some doubt; see the notes after the results.", "values": {"r²SCAN_gap_without_the_coupling_eV": 5.28, "r²SCAN_gap_with_the_coupling_eV": 5.29, "valence_top_at": "near k = (0, 0.21, 0.04)", "conduction_bottom_at": "near k = (0, 0.38, 0)", "valence_spin_splitting_meV": 0, "valence_spin_splitting_coefficient_α_eV_Å": 0, "conduction_spin_splitting_meV": 0, "conduction_spin_splitting_coefficient_α_eV_Å": 0}, "structure": {"cell": {"a": 7.524, "b": 5.524, "c": 9.677}, "sites": [["K", "4c", 0.0157, 0.25, 0.183], ["K", "4c", 0.3441, 0.25, 0.9032], ["Be", "4c", 0.2559, 0.25, 0.5833], ["H", "4c", 0.1949, 0.25, 0.4402], ["H", "4c", 0.4486, 0.25, 0.5932], ["H", "8d", 0.186, 0.0358, 0.6511]], "relaxed_in": "r²SCAN", "starting_structure": "a guess, made by putting other elements into another crystal's structure, and relaxing or resizing it with learned potentials"}, "ground_state": {"method": "r²SCAN", "program": "dft", "energy_above_hull_meV_per_atom": 0, "magnetic_order": "none"}, "notes_on_the_results": {"notes": ["Without the coupling, neither edge is a threefold level that lies clear of the other bands, so no split-off energy is given.", "The remaining notes are on the crystal's structure and ground state.", "Learned potentials relaxed some other structures of this formula and put them higher, and DFT didn't calculate them, so one may still be lower."]}, "run_times": {"this_property": ["r²SCAN+SOC single point with band energies (28 atoms, 24 k-points, with a search for the band edges over many further k-points): 12 s on 16 vCPUs (AMD EPYC)."]}}